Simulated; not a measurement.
{"formula": "CuIn2PS2", "space_group": "I-4m2", "property": "Seebeck coefficient against doping and temperature", "of": {"carriers": "electrons"}, "method": {"name": "Boltzmann equation at a constant relaxation time, on HSE06's bands with spin–orbit coupling, as our own script fitted them to its levels and r²SCAN's", "program": "The DFT code and BoltzTraP2 26.3.1", "known_error": "In our tests on 16 doped crystals with gaps under 1 eV in r²SCAN, it missed 66 measured coefficients by 20 μV/K in the median, and nine in ten by under 70. Our checks add no k-points between the lines that a note describes, so a value can occasionally be off by several times what they show, above all where many bands cross near an edge, as in a supercell."}, "notes": ["Each mass is that of one parabolic band with as many electrons and the same conductivity or Seebeck coefficient.", "The values without an axis are for grains of all orientations side by side.", "While one sign of carrier conducts, the coefficient depends on how the relaxation time changes with energy, and not on its length. The second set of values has scattering in proportion to the density of states, which in doped crystals missed measurements by more, nearly always falling short, and sometimes had the wrong sign.", "The highest power factor is sought among the dopings of 10¹⁷ to 10²¹ per cm³ that give the coefficient the carriers' own sign, and leave the Fermi level within 0.5 eV of the gap.", "Doping only moves the Fermi level in the static crystal's bands, which is crude at 10²¹ per cm³. Phonon drag and polarons are left out, and whether the crystal can be so doped or so heated isn't calculated.", "The remaining notes are on the crystal's structure and ground state.", "r²SCAN puts Cu's and Ag's filled d levels too high, so such a compound's gap is typically 0.6 to 1.1 eV too narrow, and can close."], "caution": "Some of these results are doubtful; see the notes after them.", "structure": {"cell": {"a": 4.039, "c": 16.707}, "sites": [["Cu", "2a", 0, 0, 0], ["In", "4e", 0, 0, 0.3409], ["P", "2c", 0, 0.5, 0.25], ["S", "4f", 0, 0.5, 0.5699]], "relaxed_in": "r²SCAN", "starting_structure": "a calculated one, made by putting other elements into a structure from the Materials Project or the Crystallography Open Database and relaxing it with the learned potential PET-OMat"}, "values": {"net_doping_per_cm3": [1e+18, 1e+19, 1e+20, 1e+21], "seebeck_coefficient_microvolt_per_K": {"300 K": [-230, -82, -24, null], "600 K": [-322, -147, -47, null], "900 K": [-379, -196, -71, null]}, "seebeck_coefficient_with_scattering_by_density_of_states_microvolt_per_K": {"300 K": [-181, -45, -4, null], "600 K": [-264, -93, -10, null], "900 K": [-316, -133, -18, null]}, "seebeck_coefficient_by_axis_microvolt_per_K": {"a": {"300 K": [-230, -82, -24, null], "600 K": [-323, -147, -48, null], "900 K": [-379, -196, -72, null]}, "c": {"300 K": [-230, -81, -23, null], "600 K": [-322, -146, -47, null], "900 K": [-379, -195, -71, null]}}, "conductivity_over_relaxation_time_1e18_per_ohm_m_s": {"300 K": [0.21, 1.9, 12, null], "600 K": [0.19, 1.7, 12, null], "900 K": [0.17, 1.6, 12, null]}, "conductivity_over_relaxation_time_by_axis_1e18_per_ohm_m_s": {"a": {"300 K": [0.2, 1.8, 12, null], "600 K": [0.18, 1.7, 12, null], "900 K": [0.17, 1.6, 11, null]}, "c": {"300 K": [0.23, 2.0, 13, null], "600 K": [0.2, 1.9, 13, null], "900 K": [0.19, 1.7, 12, null]}}, "undoped_seebeck_coefficient_microvolt_per_K": {"600 K": -575, "900 K": -382}, "undoped_seebeck_coefficient_with_scattering_by_density_of_states_microvolt_per_K": {"600 K": -807, "900 K": -526}, "undoped_seebeck_coefficient_by_axis_microvolt_per_K": {"a": {"600 K": -548, "900 K": -357}, "c": {"600 K": -624, "900 K": -430}}, "undoped_conductivity_over_relaxation_time_1e18_per_ohm_m_s": {"600 K": 0.00035, "900 K": 0.016}, "undoped_conductivity_over_relaxation_time_by_axis_1e18_per_ohm_m_s": {"a": {"600 K": 0.00034, "900 K": 0.016}, "c": {"600 K": 0.00037, "900 K": 0.017}}, "undoped_carriers_of_each_sign_per_cm3": {"600 K": 1600000000000000.0, "900 K": 8.1e+16}, "fermi_level_above_the_conduction_band_bottom_eV": {"300 K": [0.0, 0.12, 0.45, null], "600 K": [-0.06, 0.1, 0.44, null], "900 K": [-0.15, 0.06, 0.43, null]}, "conductivity_mass_in_electron_masses": {"300 K": [0.13, 0.15, 0.23, null], "600 K": [0.15, 0.16, 0.24, null], "900 K": [0.16, 0.17, 0.24, null]}, "seebeck_mass_in_electron_masses": {"300 K": [0.12, 0.13, 0.17, null], "600 K": [0.13, 0.14, 0.17, null], "900 K": [0.14, 0.14, 0.18, null]}, "highest_power_factor_over_relaxation_time_1e10_W_per_m_K2_s": {"300 K": 1.4, "600 K": 3.8, "900 K": 6.8}, "doping_at_that_power_factor_per_cm3": {"300 K": 4e+18, "600 K": 1e+19, "900 K": 3e+19}, "seebeck_coefficient_at_that_power_factor_microvolt_per_K": {"300 K": -134, "600 K": -135, "900 K": -133}, "gap_of_these_bands_eV": 0.97}, "ground_state": {"method": "r²SCAN", "program": "dft", "energy_above_hull_meV_per_atom": 16, "magnetic_order": "none"}, "notes_on_the_results": {"notes": ["The bands are r²SCAN's, corrected by a fit to HSE06's own levels at 54 k-points. Near the edges the fit misses a point that is left out of it by about 8 meV, on average.", "The bands have a gap of 0.97 eV, against a gap of 0.20 eV in r²SCAN with spin–orbit coupling.", "Within 0.3 eV of their bottom, the conduction bands have minima at Γ (one valley).", "The sums count the calculated bands' states within 1.2 eV of the band edges, with BoltzTraP2's limit on the Fermi function's argument (fd._FD_XMAX) set to 60. For the second set, our script finds the mean squared velocity at each energy in bins of 0.005 meV, on up to eight randomly shifted k-meshes.", "BoltzTraP2 interpolated the bands from 385 k-points that symmetry leaves distinct, and misses further points near the edges by about 1 meV. The crystal's lattice planes lie up to 8.4 Å apart, so each k-point near a band edge was put on a line of 16 across the zone, at right angles to those planes. As a check, the sums were repeated with lines of half as many, and with a Fourier series that is smoother from one line to the next, each time with other random shifts. That changes the given tables of Seebeck coefficients and conductivities by 1% or less, with a coefficient's size taken as at least 86 μV/K and at most 500.", "The undoped values hang on the gap, and the coefficient above all on the assumption that electrons and holes have the same relaxation time. At 600 and 900 K they hold only for a perfect crystal, since a real one's defects can outnumber so few carriers. At 300 K so few carriers cross the gap that they aren't given.", "A null Seebeck coefficient at one doping is where the Fermi level would lie over 0.5 eV beyond the gap, which wasn't calculated."]}, "run_times": {"this_property": ["r²SCAN+SOC single point with band energies, 5 runs (6 atoms, 147 k-points): from 11 s (bands at 32 k-points) to 36 s (bands at 118 k-points) on 16 vCPUs, summing to 1.9 min.", "r²SCAN+SOC single point with band energies, 5 runs (6 atoms, 147 k-points): from 15 s (bands at 3 k-points) to 25 s (bands at 12 k-points) on 4 vCPUs (AMD EPYC), summing to 1.8 min.", "Gaussian-process model of a hybrid's correction to the bands, 4 runs: 1 to 2 s each on 4 vCPUs (AMD EPYC), summing to 5 s.", "HSE06+SOC single point with band energies, 3 runs (6 atoms, 75 k-points, light settings): from 1.8 min (bands at 18 k-points) to 1.9 min (bands at 12 k-points) on 16 vCPUs (AMD EPYC), summing to 5.6 min.", "BoltzTraP2, band interpolation and Boltzmann transport, 3 runs (6 atoms, 8 bands): from 15 s to 38 s (both of those: 385 irreducible k-points) on 4 vCPUs (AMD EPYC), summing to 77 s.", "BoltzTraP2, band interpolation and search for valleys (6 atoms, 8 bands, 155 irreducible k-points): 21 s on 4 vCPUs (AMD EPYC).", "Together these used 2.2 vCPU-hours."]}}